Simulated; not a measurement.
{"formula": "KCaCl3", "space_group": "Cmcm", "property": "Bader charges", "method": {"name": "r²SCAN+rVV10, with Bader's analysis of the density", "program": "our DFT code", "known_error": "In our tests on over 100 crystals, our DFT code's and VASP's mean charges of an element differed by 0.01 e in the median, and by about 0.3 e at most, in perchlorates, where our DFT code's match a calculation with all the electrons."}, "notes": ["A Bader charge is not an oxidation state: in a salt it's usually smaller, and in an alloy it also counts how the atoms share the space.", "Our own script averages the atoms' charges, and gives any maximum of the density on a bond between two like atoms of a non-metal or metalloid to those atoms.", "The remaining notes are on the crystal's structure and ground state.", "The gap of a halide in r²SCAN+rVV10 is typically 25 to 35% too narrow, by our tests."], "structure": {"cell": {"a": 4.028, "b": 13.212, "c": 10.106}, "sites": [["K", "4c", 0, 0.2529, 0.25], ["Ca", "4a", 0, 0, 0], ["Cl", "4c", 0, 0.9298, 0.25], ["Cl", "8f", 0, 0.3651, 0.5556]], "relaxed_in": "r²SCAN+rVV10", "starting_structure": "a calculated one from the Alexandria database"}, "values": {"mean_charges_e": {"K": 0.86, "Ca": 1.6, "Cl": -0.82}, "mean_basin_volumes_Å3": {"K": 20.6, "Ca": 13.0, "Cl": 33.6}}, "ground_state": {"method": "r²SCAN+rVV10", "program": "our DFT code", "energy_above_hull_meV_per_atom": 0, "magnetic_order": "none"}, "run_times": {"this_property": ["Our DFT code, r²SCAN+rVV10 single point with Bader charges (10 atoms, 162 k-points): 29 s on 4 vCPUs (Intel Xeon)."]}}